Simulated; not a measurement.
{"formula": "In4As3P", "space_group": "Pmm2", "property": "point defect", "of": {"defect": "Cr on In's site", "site": ["In", "1b", 0, 0.5, 0.0151]}, "method": {"name": "HSE06 supercell at one k-point, with the atoms held where r²SCAN+rVV10 left them after a search in PBEsol, and corrected for its size", "program": "VASP 6.6.1, with our DFT code for the band gap and the permittivities, our DFT code for the step to the valence-band top, and pydefect 0.10.1 for the correction", "known_error": "Twelve levels of V to Ni in five semiconductors, none an oxide or halide, lay 0.2 eV too near the valence band on average and up to 0.75. Any check of this hybrid's levels against measurement, here or in the notes, used r²SCAN's step from the supercell's highest filled level to the valence-band top. None was repeated with the hybrid's own step, which is used here. That step is calculated in our DFT code, and is taken to be the same in VASP."}, "notes": ["Where Cr has a partly filled d or f shell, its levels are less sure, since its structures and spins are r²SCAN's, and a hybrid too can misplace such a shell.", "Only the nearest neighbours are listed, so longer bonds may be left out."], "caution": "Some of these results are doubtful; see the notes after them.", "structure": {"cell": {"a": 4.264, "b": 8.531, "c": 6.032}, "sites": [["In", "1a", 0, 0, 0], ["In", "1b", 0, 0.5, 0.0151], ["In", "2h", 0.5, 0.2559, 0.4998], ["As", "1c", 0.5, 0, 0.2544], ["As", "2g", 0, 0.2536, 0.7538], ["P", "1d", 0.5, 0.5, 0.2532]], "relaxed_in": "r²SCAN+rVV10", "starting_structure": "a calculated one from the Materials Project"}, "values": {"host_band_gap_eV": 0.64, "stable_charges": [0, -1], "transition_levels": [{"charges": "0/-1", "above_valence_band_eV": 0.46, "below_conduction_band_eV": 0.18}]}, "ground_state": {"method": "r²SCAN+rVV10", "program": "our DFT code", "energy_above_hull_meV_per_atom": 2, "magnetic_order": "none"}, "notes_on_the_results": {"notes": ["Charges from +3 to −3 were calculated, in a supercell of 48 atoms whose images lie 10.4 Å apart. There, at one mean-value k-point, away from Γ, VASP relaxed 39 defect structures with PBEsol, and then, with r²SCAN+rVV10, the best at each charge that the defect held. A relaxation stops, often at its first step in the second functional, once it is predicted to gain under 4 meV more in the first or 8 meV in the second, and that gain is counted. One that runs out of steps may have up to 50 meV left. The size correction (after Kumagai and Oba) uses a static permittivity of 13.7 to 14.4 by axis, from our DFT code's perturbation theory with r²SCAN. That functional gives this crystal a direct gap of only 0.36 eV, so the permittivity is a rough one, from a coarse k-mesh that avoids the points of high symmetry. Of three sites it is on the one that is lowest at a charge of +3, by 0.09 and 0.13 eV in PBEsol. Its other charges were started only there, and on another site its levels may differ.", "VASP then ran HSE06 on three of the defect's structures and on the perfect cell, with the atoms held. Those are the states that were stable in r²SCAN or might become so, and the hybrid hasn't tested any other charge. The valence-band top is the perfect cell's highest level, moved by HSE06's own step from its k-point to the true top, and the gap of 0.6 eV is HSE06's by our DFT code. The step from the perfect cell's highest filled level to the valence-band top is 0.50 eV, by two HSE06 runs in our DFT code on r²SCAN+rVV10's structures: the perfect supercell at its one k-point, and the crystal's own cell on a k-mesh. Having only one k-point shifts that level, usually downwards through the exact exchange, and counting the step from it cancels that error.", "As the Fermi level rises through the gap, the defect's charge goes from 0 to −1. (0/−1) lies 0.46 eV above the valence-band top and 0.18 eV below the conduction-band bottom. No positive state was found to be stable in the gap (though the crossing (+1/0) lies only 0.19 eV inside the valence band).", "Counting from the valence-band top, the study from r²SCAN+rVV10's energies, in the same gap, has (+1/0) at 0.06 eV.", "At a charge of 0, with three unpaired electrons and 87% of the atoms' spin on one Cr, it has 2 P at 2.37 Å and 2 As at 2.48 Å, where In had 2 P at 2.57 Å and 2 As at 2.63 Å. At a charge of −1, with four unpaired electrons and 90% of the atoms' spin on one Cr, it has 2 P at 2.39 Å and 2 As at 2.52 Å, where In had 2 P at 2.57 Å and 2 As at 2.63 Å.", "The remaining notes are on the crystal's structure and ground state.", "In r²SCAN+rVV10, a gap as narrow as this crystal's is often half the real one, or less."]}, "run_times": {"this_property": ["Our DFT code, r²SCAN single point, 2 runs (8 atoms): 10 s (54 k-points) and 20 s (180 k-points) on 4 vCPUs (AMD EPYC).", "Our DFT code, r²SCAN single point with band energies (8 atoms, 108 k-points, bands at 135 k-points): 10 s on 16 vCPUs (AMD EPYC).", "Our DFT code, r²SCAN single point with band energies, 3 runs (8 atoms, 108 k-points): from 10 s (bands at 4 k-points) to 14 s (bands at 17 k-points) on 4 vCPUs (AMD EPYC), summing to 35 s.", "Our DFT code, HSE06 single point with band energies (8 atoms, 108 k-points, bands at 3 k-points): 2.3 min on 16 vCPUs (AMD EPYC).", "Our DFT code, r²SCAN DFPT permittivity and Born charges with their ground state (8 atoms, 54 k-points): 87 s on 16 vCPUs (AMD EPYC).", "Our DFT code, r²SCAN DFPT Γ-point phonons with their ground state (8 atoms, 54 k-points): 7.7 min on 16 vCPUs (AMD EPYC).", "pydefect, finite-size charge corrections, 43 runs: 2 to 4 s each on 4 vCPUs, summing to 1.8 min.", "Our DFT code, HSE06 single point of the perfect supercell for the step to the valence-band top (48 atoms, 1 k-point): 24 s on 16 vCPUs (Intel Xeon).", "Our DFT code, HSE06 single point with band edges for the step to the valence-band top (8 atoms, 72 k-points): 14 s on 16 vCPUs (Intel Xeon).", "Its runs, timed or not, include those on the perfect crystal, and the semilocal search for the defect's structures."]}}